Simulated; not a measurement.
{"formula": "Sc2O", "space_group": "P-3m1", "property": "phonon-limited electrical resistivity", "method": {"name": "An attempt at harmonic phonons and their coupling to each spin's electrons by linear response in PBEsol, without spin–orbit coupling", "program": "dft", "known_error": "It leaves out magnons and disorder of the spins, and in our tests it gave 0.24 to 0.79 times the measured resistivities of seven magnets that are ordered at 300 K, and Fe's current a polarisation of 21%, against 77% measured in a film (arXiv:2412.20531)."}, "notes": ["It's in PBEsol since we don't run r²SCAN's linear response on magnets.", "The remaining notes are on the crystal's structure and ground state.", "Without a U, r²SCAN can turn an insulating oxide or halide with moments into a metal.", "r²SCAN can give a metal moments that are too large, or that the real one lacks, and can choose the wrong order."], "caution": "The crystal's structure or ground state is in some doubt; see the notes after the results.", "structure": {"cell": {"a": 3.179, "c": 5.276}, "sites": [["Sc", "2d", "1/3", "2/3", 0.2469], ["O", "1a", 0, 0, 0]], "relaxed_in": "r²SCAN", "starting_structure": "a calculated one from the Alexandria database"}, "values": {"resistivity_300K_microohm_cm": null}, "ground_state": {"method": "r²SCAN", "program": "dft", "energy_above_hull_meV_per_atom": 30, "magnetic_order": "antiferromagnetic"}, "notes_on_the_results": {"notes": ["No value is given. PBEsol loses its moments, so the response would be of another state than the ground state's. Either state may be the real one.", "The remaining notes are on the crystal's structure and ground state.", "Another structure of this formula, one from OQMD in space group I4_1/amd, lies 30 meV per atom below the crystal."]}, "run_times": {"this_property": ["PBEsol single point, 3 runs (6 atoms): from 7 s (144 k-points, spin-polarised) to 15 s (1,215 k-points, spin-polarised) on 4 vCPUs (Intel Xeon), summing to 32 s.", "PBEsol relaxation (6 atoms, 576 k-points, spin-polarised, 8 steps): 10 s on 16 vCPUs (Intel Xeon).", "Together these used 4.8 vCPU-minutes."]}}